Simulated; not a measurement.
{"formula": "Cu3Sn", "space_group": "Cmcm", "property": "barrier to an atom's migration", "of": {"atom": "Cu", "mechanism": "vacancy", "path": "the easiest that leads in all three directions"}, "method": {"name": "r²SCAN in a supercell, on paths from nudged elastic bands in the learned potential PET-MAD", "program": "The DFT code, with UPET 0.3.1 and ASE 3.30 for the paths", "known_error": "For vacancies in eight pure metals in our tests, plain r²SCAN missed measured barriers by 0.12 eV on average."}, "notes": ["The barrier is the least energy, above the lowest form of one isolated vacancy, at which the hops that were found join into one network in three directions. The energy to make the vacancy, its binding to other defects, and zero-point motion are left out.", "The supercell has 160 atoms and repeats every 10.2 Å, with the crystal's lattice held. The vacancy is neutral, since the crystal is a metal.", "The potential's own values, the neighbours at the saddle and the size corrections come from structures that the learned potential PET-MAD relaxed and DFT didn't. The potential was trained on r²SCAN.", "Each energy has its own size correction, for the strain between the defect and its periodic copies, which the potential finds in a cell of 320 atoms. The nearest copies lie hardly farther off in the larger cell, so it shows only part of the strain.", "The limiting hop is that of DFT's path, and needn't be the one that sets the potential's own barrier.", "An element's sites are numbered in the order in which the structure lists them.", "Fixed settings of the search for hops, unless a run says otherwise: BFGS relaxes the defect's forms to 0.015 eV/Å or for 150 steps, whichever comes first. A band starts with 5 to 9 images between its ends, and has springs of 1 eV/Å² and the improved tangent. FIRE moves it to 0.3 eV/Å or for 25 steps, and then, with its top image climbing and looser limits for the others, to 0.04 eV/Å or for 80 steps. A band that passes a resting place is split there. A top image that hasn't settled is then moved on its own, by BFGS. A hop is given up if its ends relax to other places, if over 0.12 eV/Å is left on its top image, or if an atom jumps over 2.2 Å between images. In a larger cell BFGS relaxes each form and saddle to 0.01 eV/Å or for 110 steps, with a saddle kept from moving along its band. Any band still running 120 minutes into the search is stopped, and so is any relaxation at 180 minutes.", "Fixed settings of DFT's correction of a hop: it takes up to 10 quasi-Newton steps, which start from the potential's force constants and move no atom over 0.2 Å. They end once the next is predicted to change the energy by under 0.02 eV, or 0.06 after the last that is allowed, and that change is added. A saddle whose first forces reach 0.15 eV/Å (rms) is also tested by a step off it, if any step is left.", "The values leave out spin–orbit coupling.", "The remaining notes are on the crystal's structure and ground state.", "r²SCAN puts grey tin, the reference for Sn, about 0.1 eV per atom too far below white tin, the metal (against the real difference in Mehl et al., arXiv:2010.07168). So a metal's formation energy can be about 0.1 eV too high for each Sn atom, as our fit to measured intermetallics also finds, with a wide scatter. That changes its energy above the hull only where elemental Sn is a competing phase."], "caution": "Some of these results are doubtful; see the notes after them.", "structure": {"cell": {"a": 5.482, "b": 47.904, "c": 4.274}, "sites": [["Cu", "4c", 0, 0.0302, 0.25], ["Cu", "4c", 0, 0.1293, 0.25], ["Cu", "4c", 0, 0.2296, 0.25], ["Cu", "4c", 0, 0.3298, 0.25], ["Cu", "4c", 0, 0.4305, 0.25], ["Cu", "8g", 0.2368, 0.9844, 0.25], ["Cu", "8g", 0.244, 0.5843, 0.25], ["Cu", "8g", 0.2459, 0.6845, 0.25], ["Cu", "8g", 0.2465, 0.7845, 0.25], ["Cu", "8g", 0.2484, 0.8845, 0.25], ["Sn", "4c", 0, 0.534, 0.25], ["Sn", "4c", 0, 0.6344, 0.25], ["Sn", "4c", 0, 0.7344, 0.25], ["Sn", "4c", 0, 0.8343, 0.25], ["Sn", "4c", 0, 0.9336, 0.25]], "relaxed_in": "r²SCAN", "starting_structure": "a measured one from the Crystallography Open Database"}, "values": {"barrier_in_all_three_directions_eV": 1.16, "hops_calculated_in_DFT": [{"between": "Cu5 and Cu6", "length_Å": 2.96, "direction": "in the ab plane", "saddle_above_the_lowest_form_eV": 1.14}, {"between": "Cu10 and Cu4", "length_Å": 2.96, "direction": "in the ab plane", "saddle_above_the_lowest_form_eV": 1.15}, {"between": "Cu9 and Cu3", "length_Å": 2.98, "direction": "in the ab plane", "saddle_above_the_lowest_form_eV": 1.16}], "energy_above_the_lowest_form_eV": {"Cu10": 0.0, "Cu9": 0.01, "Cu8": 0.01, "Cu7": 0.02, "Cu5": 0.02, "Cu2": 0.03, "Cu4": 0.03, "Cu3": 0.04, "Cu6": 0.07, "Cu1": 0.07}, "neighbours_of_the_moving_atom": {"at_the_limiting_saddle": "3 Sn at 2.46 to 2.49 Å and 5 Cu at 2.64 to 2.81 Å", "nearest_other_atom_there": "Cu at 3.41 Å", "nearest_Sn_there_had_they_not_moved": "2.16 to 2.34 Å", "nearest_Sn_when_it_is_on_its_lattice_site": "4 at 2.75 Å"}, "size_correction_in_the_barrier_eV": 0.0, "by_the_learned_potential_alone": {"barrier_in_all_three_directions_eV": 1.13, "energies_along_the_limiting_hop_without_size_correction_eV": [0.01, 0.27, 0.83, 1.11, 0.84, 0.26, 0.0], "limiting_hop_bows_by_Å": 0.2}}, "ground_state": {"method": "r²SCAN", "program": "dft", "energy_above_hull_meV_per_atom": 31, "magnetic_order": "none"}, "notes_on_the_results": {"notes": ["As the potential relaxes it, without DFT, the vacancy is lowest at Cu5. It is as low at Cu3, as low at Cu4, as low at Cu2 and 0.01 eV higher at Cu7.", "For the lowest vacancy, the limiting saddle, the other forms and the other saddles, DFT's energy is that of a structure which the potential relaxed and DFT didn't, since DFT's forces on it were already small. The path also needs 5 other kinds of hop, with lower saddles, which this calculation left to the potential. Only hops between Cu's own sites were tried, though in an alloy a path through another element's may be lower.", "On the potential's vacancy and saddle, r²SCAN found forces of 0.02 eV/Å (rms), so small that the energy to be gained by relaxing was only estimated.", "The easiest path, which crosses the crystal along a, takes 0.48 eV, by a calculation that rests partly on structures which only the potential relaxed.", "In the supercell the potential has 0.53 eV for the saddle that limits its own easiest path, and on the same structures, with no atom moved, a second potential, PET-OMat, has 0.40 eV.", "The search follows a limited number of forms and hops, and can miss a lower path. Of 51 candidate hops, 27 were followed to a saddle."]}, "run_times": {"this_property": ["The learned potential PET-MAD, relaxations and nudged elastic bands for a vacancy's hops (159 atoms, at least 27 paths, minima and saddles relaxed again with 319 atoms): 19 min on 16 vCPUs (AMD EPYC).", "The learned potential PET-MAD, finite-difference Hessian to precondition DFT's steps, 13 runs (159 atoms): 2.9 to 8.2 min each on 4 vCPUs, summing to 58 min.", "r²SCAN single point, 13 runs (159 atoms, 32 k-points): 5.8 to 11 min each on 16 vCPUs, summing to 1.8 h.", "Together these used 37 vCPU-hours."]}}